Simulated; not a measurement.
{"formula": "FePd2", "space_group": "Immm", "property": "magnetic moments under pressure", "method": {"name": "r²SCAN, from cells of slightly less and more volume with the shape and atoms relaxed, at 0 K", "program": "dft", "known_error": "In our tests of r²SCAN on three strongly magnetic metals, the net moment's fall with pressure was within 12% of the measured one in two of them, but three times too small in YFe₂, and in 29 crystals whose d ln m/d ln V was 1 or more, another meta-GGA found no magnetic order in half, and typically differed by a factor of two in the rest."}, "notes": ["The remaining notes are on the crystal's structure and ground state.", "r²SCAN can give a metal moments that are too large, or that the real one lacks, and can choose the wrong order."], "values": {"log_moment_slope_with_log_volume": 0.26, "hydrostatic_bulk_modulus_GPa": 169}, "structure": {"cell": {"a": 2.814, "b": 3.544, "c": 8.553}, "sites": [["Fe", "2a", 0, 0, 0], ["Pd", "4i", 0, 0, 0.3413]], "relaxed_in": "r²SCAN", "starting_structure": "a calculated one from the Alexandria database"}, "ground_state": {"method": "r²SCAN", "program": "dft", "energy_above_hull_meV_per_atom": 0, "magnetic_order": "ferromagnetic"}, "notes_on_the_results": {"notes": ["With 2% less and more volume (steps of 0.02 in ln V), and the shape and atoms relaxed, in the same magnetic order, the pressure changes by +3.49 and −3.26 GPa, which is a bulk modulus of 169 GPa. Each 1% of volume changes a by 0.65%, b by −0.31% and c by 0.66%.", "The integral of the spin density's size, which is 1.43 μB per atom, changes by −0.64% when squeezed and by +0.41% when stretched, so d ln m/d ln V is 0.26. The net moment changes by −0.026 and +0.017 μB per formula unit."]}, "run_times": {"this_property": ["r²SCAN relaxation in a fixed cell, 8 runs (3 atoms, 5,184 k-points, spin-polarised): from 14 s (1 step) to 33 s (3 steps) on 16 vCPUs (AMD EPYC), summing to 2.8 min."]}}